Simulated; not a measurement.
{"formula": "K2PuO3", "space_group": "C2/m", "property": "magnetic ordering temperature, exchange couplings and magnons", "method": {"name": "r²SCAN+U (U = 1 eV on Pu) fit to collinear orders' energies, with a classical Monte Carlo", "program": "The DFT code and UppASD 6.0.2", "known_error": "Our tests had too few crystals with such spins to give its error."}, "notes": ["These values belong to the calculated collinear order, which may well not be the real one, and another order would have others.", "The couplings are from the energies of collinear orders, with the relaxed crystal held. 16 runs were made, in cells of up to 24 atoms. The k-meshes have 24 to 45 points. The order's distortion, which is averaged out of the structure, is left out of these runs too. It lowers the calculated order, so the model can understate that order's stability and its ordering temperature.", "The Curie–Weiss temperature is much rougher than an ordering temperature, and can have the wrong sign where couplings compete.", "With the same couplings, quantum spins S would have mean-field and Curie–Weiss temperatures (S + 1)/S times as large as these classical ones.", "With a U the couplings and magnons may still be too strong. Classical spins order too low, which can hide that in the temperature.", "The remaining notes are on the crystal's structure and ground state.", "With spin–orbit coupling a gap in r²SCAN+U is usually too narrow, so it needn't be nearer the real one than the gap without.", "r²SCAN+U can choose the wrong magnetic order, or give one to a crystal that really has none."], "caution": "Some of these results are doubtful; see the notes after them.", "values": {"curie_temperature_K": null}, "structure": {"cell": {"a": 6.213, "b": 10.761, "c": 6.56, "beta": 108.88}, "sites": [["K", "2a", 0, 0, 0], ["K", "2d", 0, 0.5, 0.5], ["K", "4g", 0, 0.3447, 0], ["Pu", "4h", 0, 0.1673, 0.5], ["O", "4i", 0.1803, 0, 0.6929], ["O", "8j", 0.2402, 0.1937, 0.3054]], "relaxed_in": "r²SCAN+U (U = 1 eV on Pu)", "starting_structure": "a calculated one from the Alexandria database"}, "ground_state": {"method": "r²SCAN+U", "program": "dft", "energy_above_hull_meV_per_atom": 0, "magnetic_order": "ferromagnetic", "kind_of_order_is_decided_in_this_method": false}, "notes_on_the_results": {"notes": ["Because of the f moments of Pu, none of the figures below is given as a value.", "They are fitted to E = −Σ J e·e over pairs of unit vectors, so a positive J favours parallel spins. There are 7 couplings, out to 7.2 Å, which take in those of longer bonds. Of the couplings, 2 are too small to tell from none, and taken as none. The fit misses the energies by 0.02 meV per spin, where those energies span 23 meV per spin. The spins are Pu 4.0 μB, by the orders' net moments. Spin–orbit coupling is left out, and the functional describes the f moments of Pu badly, so what follows may be far from the truth.", "The chief couplings in meV, each with the first atom's number of such neighbours: Pu–Pu +7.78 (2 at 3.58 Å), +6.57 (1 at 3.60 Å), −1.17 (2 at 6.21 Å), −1.04 (4 at 6.21 Å), +0.61 (1 at 7.16 Å).", "All of one atom's couplings add up to: Pu +16.2 meV.", "In the model this order is stable against every small turn, so no spiral, canting or other order lies lower.", "In a classical Monte Carlo (UppASD) it orders at 9.7 K, against 63 K in mean field. In one direction its order has next to no stiffness, since its layers or chains are hardly coupled or since couplings cancel, and a lone layer or chain of such spins never quite orders. So the Monte Carlo's figure is only an estimate: the temperature at which the order spreads across the finite sample that was simulated, or across one of its layers. Whether and where the real crystal orders would depend on its anisotropy and on quantum fluctuations, which are left out. The Curie–Weiss temperature is +63 K for these classical spins.", "Magnons, by UppASD's linear spin-wave theory without anisotropy: their band is 23 meV wide, and some spins twist almost freely, at least in one direction, so no stiffness is given for the long waves.", "The remaining notes are on the crystal's structure and ground state.", "The ground state's moments on plutonium are the spins alone, without the orbital moments that spin–orbit coupling brings. The real moments on plutonium, and their order, may be quite different, or they may vanish.", "The magnetic order is undecided, since the lowest states are too close to rank with confidence.", "An order of the f orbitals strains the crystal by up to 0.3%, which is averaged out in the structure that is given."]}, "run_times": {"this_property": ["r²SCAN+U single point, 5 runs (spin-polarised): from 43 s (12 atoms, 45 k-points) to 8.4 min (24 atoms, 24 k-points) on 4 vCPUs (AMD EPYC), summing to 20 min.", "r²SCAN+U single point, 11 runs (24 atoms, spin-polarised): from 34 s to 6.4 min (both of those: 30 k-points) on 16 vCPUs (Intel Xeon), summing to 30 min.", "UppASD, classical Heisenberg Monte Carlo temperature scan with the model's ground state and spin waves (2 spins and 10 couplings per cell, supercells of some thousands of spins): 42 s on 16 vCPUs (AMD EPYC).", "Together these used 9.5 vCPU-hours."]}}